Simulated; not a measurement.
{"formula": "Hf5Si3", "space_group": "I4/mcm", "property": "relaxed structure and formation energy", "method": {"name": "r²SCAN", "program": "dft", "known_error": "On alloys and other crystals with few anions or none in our tests, it missed measured formation enthalpies by 0.05 eV per atom and volumes by 1.5% on average. Its competing phases and elements may have used any of our builds. Put on one zero, their energies agreed within 0.13 meV per atom in nine of ten, but about one magnetic run in fifty ended in another state."}, "notes": ["A learned potential took the relaxation's first steps, and DFT finished it. No distortion of lower symmetry was looked for, except any that an order of spins or orbitals brings, so the crystal may be unstable against one.", "The values with spin–orbit coupling rest on a further run, with no atom moved. All the others leave it out.", "The hull is built from a list of measured and predicted phases of these elements, in the same method. Most of those were relaxed by a learned potential and then loosely by DFT, which in a few left the potential's cell as it was.", "In our tests the cohesive energies of 22 transition metals missed by 0.4 eV per atom on average, and a compound carries its elements' errors in proportion.", "The states at the Fermi level are averaged over about 0.1 eV.", "A label such as Hf1 counts that element's sites, in the structure's order.", "The formation energy is relative to hcp Hf and diamond Si."], "structure": {"cell": {"a": 6.871, "c": 12.367}, "sites": [["Hf", "4c", 0, 0, 0], ["Hf", "16l", 0.1635, 0.6635, 0.149], ["Si", "4a", 0, 0, 0.25], ["Si", "8h", 0.37, 0.87, 0]], "relaxed_in": "r²SCAN", "before_relaxation": {"source": "a calculated one from the Alexandria database", "space_group": "I4/mcm", "cell": {"a": 6.901, "c": 12.379}, "sites": [["Hf", "4c", 0, 0, 0], ["Hf", "16l", 0.1633, 0.6633, 0.1494], ["Si", "4a", 0, 0, 0.25], ["Si", "8h", 0.3695, 0.8695, 0]]}}, "values": {"formation_energy_eV_per_atom": -0.744, "energy_above_hull_meV_per_atom": 79, "cohesive_energy_eV_per_atom": 6.47, "band_gap_eV": 0.0, "states_at_fermi_level_per_eV_per_atom": 0.95, "unenhanced_sommerfeld_coefficient_mJ_per_K2_per_mol_of_atoms": 2.24, "density_g_per_cm3": 11.11, "volume_Å3_per_atom": 18.24, "magnetic_order": "none", "formation_energy_with_spin_orbit_eV_per_atom": -0.748, "band_gap_with_spin_orbit_eV": 0.0, "states_at_fermi_level_with_spin_orbit_per_eV_per_atom": 0.97, "dimensions_of_bonding": 3, "is_polar": false, "nearest_neighbours_Å": {"Si–Si": 2.53, "Hf–Si": 2.69}, "neighbours": {"Hf1": "6 Si (4 at 2.69 and 2 at 3.09 Å) and 8 Hf at 3.16 Å", "Hf2": "5 Si (1 at 2.72, 2 at 2.74 and 2 at 2.86 Å) and 11 Hf at 3.01 to 3.69 Å", "Si1": "10 Hf (8 at 2.86 and 2 at 3.09 Å)", "Si2": "1 Si at 2.53 Å and 8 Hf (2 at 2.69, 2 at 2.72 and 4 at 2.74 Å)"}, "lowest_mixture_of_other_formulas": [{"formula": "Hf3Si2", "space_group": "P4/mbm", "share_of_atoms": 0.625, "formation_energy_eV_per_atom": -0.843, "structure_is_from": "the Materials Project"}, {"formula": "Hf2Si", "space_group": "I4/mcm", "share_of_atoms": 0.375, "formation_energy_eV_per_atom": -0.789, "structure_is_from": "the Materials Project"}], "energy_above_that_mixture_meV_per_atom": 79}, "measured": ["Measured on Hf5Si3 (P63/mcm): density 10.837 g/cm³ (X-ray).", "Measured on Hf5Si3 (D8_8 hexagonal, P63/mcm): density 10.8 g/cm³ (calculated from lattice constants).", "Measured on Hf5Si3 (P63/mcm): formation enthalpy -0.724 eV/atom (298 K).", "Measured on Hf5Si3 (P63/mcm): formation enthalpy -559 kJ/mol (298 K)."], "notes_on_the_results": {"notes": ["Another structure of this formula, one from the Materials Project in space group P6_3/mcm, lies 41 meV per atom below the crystal. That structure has a formation energy of −0.785 eV per atom and 18.3 Å³ per atom, and is listed with 16 atoms in its primitive cell. On its own mesh of k-points, that structure's gap is zero in r²SCAN. The Materials Project or the COD lists a sample in that space group.", "No lower state came from starting with parallel or opposed spins. The relaxation ended with a net 0.46 μB in its cell of 16 atoms, which counts as only a trace, so the final run had no spin."]}, "run_times": {"relaxation_and_ground_state": ["The learned potential PET-MAD, first guess at the structure, which DFT may not use (16 atoms): 10 s on 4 vCPUs (AMD EPYC).", "r²SCAN single point, 9 runs (16 atoms): from 17 s (32 k-points, spin-polarised) to 70 s (5×5×5 k-mesh, spin-polarised, light settings) on 4 vCPUs (Intel Xeon), summing to 7.0 min.", "r²SCAN single point, 8 runs (spin-polarised, light settings): from 12 s to 54 s (both of those: 16 atoms, 5×5×5 k-mesh) on 16 vCPUs, summing to 3.5 min.", "r²SCAN relaxation, 2 runs (16 atoms, 147 k-points, spin-polarised, 6 steps): 60 s to 2.0 min each on 16 vCPUs (Intel Xeon).", "r²SCAN single point with band energies (16 atoms, 144 k-points, bands at 90 k-points): 11 s on 16 vCPUs (AMD EPYC).", "r²SCAN single point with density of states (16 atoms, 75 k-points, 600-point k-mesh for the density of states): 13 s on 16 vCPUs (Intel Xeon).", "r²SCAN+SOC single point with density of states (16 atoms, 75 k-points, 600-point k-mesh for the density of states): 58 s on 16 vCPUs (Intel Xeon).", "Together these used 2.6 vCPU-hours."]}}